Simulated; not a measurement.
{"formula": "Pt3AlO8", "space_group": "R-3m", "property": "optical response and colour of a metal", "method": {"name": "r²SCAN+rVV10", "program": "dft", "known_error": "In our tests on 21 metals, its reflectance near 633 nm missed the measured one by 4 percentage points in the median, but by 19 to 28 in copper, TiN and AuAl₂, and in an earlier test by 38 in VN."}, "notes": ["The spectrum is that of independent particles, without local fields or spin–orbit coupling. The free electrons' damping isn't calculated, but taken as 0.1 eV. The transitions between bands are smeared by 0.1 eV, and their lifetimes, which would smooth peaks and dips, are left out.", "A reflectance is a flat surface's at normal incidence, and the colour is that of its mirror reflection in daylight. They and ε are means over polarisations. The film is free-standing and has that mean ε, and the sunlight is AM1.5G. The sphere is far smaller than the wavelength, and a value for a range is a mean over photon energy. The dip is the lowest clear local minimum from 390 to 750 nm, and its place is only rough.", "These are the figures of the magnetic order that is given, and can change much with that order. The plasma energy and colour can be far off if the moments are false. Local fields would change ε most for light polarised perpendicular to its layers.", "The lowest plasmon is taken as the first energy at which ε₁ rises through zero with an ε₂ under 2, or under 5 if that zero is sharp. The strongest peak of energy loss can lie far higher. Over 8 eV ε₁ often grazes zero, so the plasmon can be many eV wide, and another zero could have counted. Its energy hasn't been tested against measurement.", "The remaining notes are on the crystal's structure and ground state.", "Without a U, r²SCAN+rVV10 can turn an insulating oxide or halide with moments into a metal.", "r²SCAN+rVV10 can give a metal moments that are too large, or that the real one lacks, and can choose the wrong order."], "caution": "The crystal's structure or ground state is in some doubt; see the notes after the results.", "values": {"unscreened_plasma_energy_of_free_electrons_eV": 0.66, "least_unscreened_plasma_energy_over_polarisations_eV": 0.39, "polarisation_of_plasmon_and_onset": "across c", "lowest_plasmon_eV": 8.88, "interband_onset_eV": null, "reflectance_percent": {"450 nm": 23, "550 nm": 19, "633 nm": 16, "650 nm": 16}, "permittivity_at_633_nm": {"ε1": 5.5, "ε2": 0.68}, "dip_in_reflectance": {"wavelength_nm": 670, "reflectance_percent": 15}, "interband_ε2": {"0.5 eV": 9.8, "0.75 eV": 2.8, "1 eV": 2.0, "1.25 eV": 2.3, "1.5 eV": 2.8, "2 eV": 0.62, "3 eV": 1.9, "5 eV": 6.1}, "colour_CIELAB": {"L*": 51, "a*": -2, "b*": -8, "C*": 8}, "sunlight_absorbed_by_an_opaque_piece_percent": 80, "daylight_through_a_10_nm_film_percent": 86, "width_of_hyperbolic_range_eV": 0.0, "absorption_of_a_small_sphere_in_water_um2_per_um3": {"400 to 700 nm": 2.4, "700 to 1350 nm": 3.8}, "mean_interband_ε2_from_800_to_2500_nm": 3.2}, "structure": {"cell": {"a": 6.08, "c": 12.816}, "sites": [["Pt", "9d", 0.5, 0, 0.5], ["Al", "3b", 0, 0, 0.5], ["O", "6c", 0, 0, 0.242], ["O", "18h", 0.1619, 0.8381, 0.5723]], "relaxed_in": "r²SCAN+rVV10", "starting_structure": "a calculated one from the Alexandria database"}, "ground_state": {"method": "r²SCAN+rVV10", "program": "dft", "energy_above_hull_meV_per_atom": 162, "magnetic_order": "ferromagnetic", "kind_of_order_is_decided_in_this_method": false}, "notes_on_the_results": {"notes": ["The free electrons' plasma energy is 0.66 eV (0.8 across c and 0.4 along c). The plasmon is given for light polarised across c, where the crystal conducts best. That polarisation's ε₁ first rises through zero at 0.69 eV, but with an ε₂ of 4.4 that is too damped to count as a plasmon. With such a loss a zero counts only if its width is under a fifth of its energy, and this one's width is 0.24 eV, which depends on the assumed damping. The lowest zero that is sharp, or has little loss, is the plasmon at 8.88 eV.", "Up to 8 eV, the mean ε₂ of the transitions between bands has local peaks of 11 at 4.6 eV and 8.4 at 6.1 eV. For light polarised across c, the ε₂ of the transitions between bands is already over 1 at 0.3 eV, the lowest energy that is looked at, so no onset is given. But it falls under 1 higher up. Counting only energies below 5 eV, it stays there longest from 1.93 eV, and that stretch ends at 2.65 eV. A clear window, in which it stays under 1 just above the plasmon, is looked for only where the plasmon lies under 5 eV.", "At 633 nm, depending on the polarisation, it reflects 18% across c and 13% along c, a contrast of 4 points by the unrounded values.", "Between 0.5 and 5 eV, a small sphere of it in water absorbs with its most prominent peak at 0.66 eV, where its cross-section for each volume is 8.0 μm² per μm³ and ε is −1.0 + 5.1i for the polarisation that absorbs most. By 5 eV that cross-section has risen further, to 34. The sphere's plasmon needs ε₁ near −3.5 and a small ε₂.", "From 6.10 eV to 7.79 eV, ε₁ is negative for one polarisation and positive for another, and that is the widest of several such stretches. But to count as hyperbolic it has to be larger in size than ε₂ in both, and no such range is 0.05 eV wide. Within that stretch it comes nearest at 7.44 eV, where ε is −1.8 + 3.6i across c and 3.2 + 6.1i along c.", "The remaining notes are on the crystal's structure and ground state.", "The magnetic order is undecided, since a rougher run with opposed spins, which are slight within the atomic spheres, ended near or below parallel spins and wasn't followed up.", "The ground state's Fermi level lies about 0.2 eV below a gap of about 2.0 eV, with 1 hole between them for every 12 atoms.", "Spin–orbit coupling takes the ground state's density of states at the Fermi level from 0.32 to 0.41 per eV per atom."]}, "run_times": {"this_property": ["r²SCAN+rVV10 single point with independent-particle optics (12 atoms, 676 k-points, 338-point k-mesh for the optics, 113 bands, k·p interpolation between the k-points, spin-polarised): 60 s on 16 vCPUs (Intel Xeon)."]}}